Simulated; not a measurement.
{"formula": "Li8Bi2PdO10", "space_group": "C2/m", "property": "effective masses", "method": {"name": "r²SCAN without spin–orbit coupling or phonons, as the bare bands' conductivity masses, averaged over each edge's carriers at 300 K", "program": "The DFT code and BoltzTraP2 26.3.1"}, "notes": ["A carrier's mass is the harmonic mean over directions.", "The distance to the next band is the least at one k-point, among the states within 0.1 eV of the edge.", "Values are capped at 50 mₑ. A heavier mass is only rough, and the interpolation's noise can make it far too light.", "Coordinates of k are in the reciprocal axes of the conventional cell.", "The remaining notes are on the crystal's structure and ground state.", "In our tests on compounds of Rh, Ir, Pd, Pt or Au with oxygen or a halogen, the gap in r²SCAN was typically 30 to 50% narrower than HSE06's, which may itself be too wide."], "caution": "Some of these results are doubtful; see the notes after them.", "values": {"electron_mass_mₑ": 0.99, "electron_masses_by_direction_mₑ": {"along b": 0.79, "at 18° from a": 0.95, "at 18° from the normal to the ab plane": 1.4}, "electron_density_of_states_mass_mₑ": 0.97, "effective_density_of_conduction_states_at_300_K_per_cm3": 2.4e+19, "conduction_bottom_at": "Γ", "distance_to_the_next_conduction_band_eV": 0.29, "hole_mass_mₑ": 16, "hole_masses_by_direction_mₑ": {"along a": 11, "along b": 12, "normal to the ab plane": "over 50"}, "hole_density_of_states_mass_mₑ": 15, "effective_density_of_valence_states_at_300_K_per_cm3": 1.5e+21, "valence_top_at": "near k = (1, 0.38, 0)", "distance_to_the_next_valence_band_eV": 0.04}, "structure": {"cell": {"a": 9.665, "b": 4.212, "c": 11.031, "beta": 105.58}, "sites": [["Li", "4i", 0.0831, 0, 0.613], ["Li", "4i", 0.2484, 0, 0.907], ["Li", "4i", 0.3798, 0, 0.5391], ["Li", "4i", 0.4513, 0, 0.1972], ["Bi", "4i", 0.1834, 0, 0.2804], ["Pd", "2a", 0, 0, 0], ["O", "4i", 0.0362, 0, 0.8299], ["O", "4i", 0.1293, 0, 0.4463], ["O", "4i", 0.2121, 0, 0.0917], ["O", "4i", 0.326, 0, 0.7389], ["O", "4i", 0.4002, 0, 0.3592]], "relaxed_in": "r²SCAN", "starting_structure": "a measured one from the Crystallography Open Database"}, "ground_state": {"method": "r²SCAN", "program": "dft", "energy_above_hull_meV_per_atom": 0, "magnetic_order": "none"}, "notes_on_the_results": {"notes": ["Holes, whose edge lies at a point near k = (1, 0.38, 0): 10.6 mₑ along a, 11.5 along b and 180 normal to the ab plane, with a harmonic mean of 16.1. Their density-of-states mass, with all bands and valleys, is 15.3 mₑ. At the edge's own wavevector, the next band lies 0.10 eV lower. Among the states within 0.1 eV of the edge, that vertical distance falls to about 0.04 eV.", "The gap of these bands, 1.50 eV, is well under HSE06's with spin–orbit coupling, 2.56, so their edges may be other states than the real ones, or have other shapes."], "on_the_method": {"known_error": "We have no test on bands as narrow as its holes', whose masses depend strongly on the functional, and whose real carriers often hop as small polarons."}}, "run_times": {"this_property": ["r²SCAN single point with band energies, 5 runs (21 atoms, 48 k-points): from 8 s (bands at 82 k-points) to 16 s (bands at 320 k-points) on 16 vCPUs (AMD EPYC), summing to 63 s.", "BoltzTraP2, band interpolation and Boltzmann transport (21 atoms, 6 bands, 475 irreducible k-points): 7 s on 4 vCPUs (AMD EPYC).", "Together these used 17 vCPU-minutes."]}}